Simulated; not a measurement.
{"formula": "Mg4Pd5Pt4", "space_group": "I4/m", "property": "Bader charges", "method": {"name": "r²SCAN, with Bader's analysis of the density", "program": "our DFT code", "known_error": "In our tests on over 100 crystals, our DFT code's and VASP's mean charges of an element differed by 0.01 e in the median, and by about 0.3 e at most, in perchlorates, where our DFT code's match a calculation with all the electrons."}, "notes": ["A Bader charge is not an oxidation state: in a salt it's usually smaller, and in an alloy it also counts how the atoms share the space.", "Our own script averages the atoms' charges, and gives any maximum of the density on a bond between two like atoms of a non-metal or metalloid to those atoms.", "Electrons between the atoms, as in an electride, count as an atom's unless the density has a maximum there.", "The values leave out spin–orbit coupling."], "structure": {"cell": {"a": 9.976, "c": 4.002}, "sites": [["Mg", "8h", 0.1409, 0.2272, 0], ["Pd", "2a", 0, 0, 0], ["Pd", "8h", 0.3078, 0.4529, 0], ["Pt", "8h", 0.0856, 0.6124, 0]], "relaxed_in": "r²SCAN", "starting_structure": "a calculated one from the Alexandria database"}, "values": {"mean_charges_e": {"Mg": 1.62, "Pd": -0.61, "Pt": -0.85}, "mean_basin_volumes_Å3": {"Mg": 5.3, "Pd": 18.8, "Pt": 21.0}}, "ground_state": {"method": "r²SCAN", "program": "our DFT code", "energy_above_hull_meV_per_atom": 43, "magnetic_order": "none"}, "run_times": {"this_property": ["Our DFT code, r²SCAN single point with Bader charges (13 atoms, 648 k-points): 17 s on 16 vCPUs (AMD EPYC)."]}}